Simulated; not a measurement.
{"formula": "Y3Ru4Si12", "space_group": "Cmce", "property": "Mössbauer parameters", "of": {"nucleus": "99Ru"}, "method": {"name": "r²SCAN", "program": "dft", "known_error": "In our tests its isomer shifts missed 11 measured ones by 0.06 mm/s on average, of a range of 1.9."}, "notes": ["The parameters are for atoms at rest. Velocities are for the γ ray of 89.4 keV. The coupling is eQVzz, for the excited level's tabulated quadrupole moment Q of +231 mb (Stone, IAEA, INDC(NDS)-0833, 2021). A site's number counts its element's sites in the structure's order.", "The isomer shift is against Ru metal, from the density at the nucleus by a straight line that is fitted to the measured shifts of 11 sites. Four of those are complex ions, which we calculated in salts of our own choice. We haven't compared this nucleus's calculated couplings with measured ones.", "Where the asymmetry is near 1, the signs and Vzz's axis say little."], "structure": {"cell": {"a": 18.462, "b": 8.107, "c": 8.111}, "sites": [["Y", "4a", 0, 0, 0], ["Y", "8e", 0.25, 0.2467, 0.25], ["Ru", "8d", 0.1689, 0, 0], ["Ru", "8f", 0, 0.127, 0.6273], ["Si", "8d", 0.2944, 0, 0], ["Si", "8f", 0, 0.1661, 0.3342], ["Si", "16g", 0.1171, 0.004, 0.7271], ["Si", "16g", 0.1171, 0.2271, 0.5053]], "relaxed_in": "r²SCAN", "starting_structure": "a calculated one from the Materials Project"}, "values": {"sites": {"Ru1": {"isomer_shift_mm_per_s": -0.27, "quadrupole_coupling_mm_per_s": -0.31, "Vzz_1e21_V_per_m2": -3.97, "asymmetry": 0.26, "Vzz_axis": "along a (towards a neighbouring Si)"}, "Ru2": {"isomer_shift_mm_per_s": -0.29, "quadrupole_coupling_mm_per_s": 0.32, "Vzz_1e21_V_per_m2": 4.14, "asymmetry": 0.81, "Vzz_axis": "at 90° to its shortest bond (to Si)"}}, "mean_isomer_shift_mm_per_s": -0.28}, "ground_state": {"method": "r²SCAN", "program": "dft", "energy_above_hull_meV_per_atom": 6, "magnetic_order": "none"}, "notes_on_the_results": {"notes": ["By Löwdin's projections, Ru1's d orbitals hold 7.62 electrons, and dxy + dx²−y² − (dxz + dyz)/2 − dz² is −0.11, with z along the axis of Vzz; Ru2's d orbitals hold 7.61 electrons, and dxy + dx²−y² − (dxz + dyz)/2 − dz² is +0.08, with z along the axis of Vzz. These counts move charge from anions to cations, so they compare only between sites with like neighbours, and to about 0.03 electron. A positive imbalance makes Vzz more positive, but uneven p orbitals, which aren't counted, often outweigh it."]}, "run_times": {"this_property": ["r²SCAN single point with electric field gradients, 2 runs (38 atoms): 15 s (90 k-points) and 24 s (200 k-points) on 16 vCPUs (AMD EPYC).", "r²SCAN single point (38 atoms, 144 k-points): 37 s on 16 vCPUs (AMD EPYC).", "Together these used 20 vCPU-minutes."]}}